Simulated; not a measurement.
{"formula": "Mg3CoCl8", "space_group": "R-3m", "property": "electric field gradients and quadrupole couplings", "method": {"name": "r²SCAN+U+rVV10 (U = 2.3 eV on Co)", "program": "dft", "known_error": "In our tests on 74 crystals, none a known magnet or with a U, 83 quadrupole couplings lay typically 10% from the measured ones, but small ones can be far off, and in four salts with nearly degenerate d orbitals Fe's Mössbauer splittings were mostly 1.6 to 3 times too large."}, "notes": ["The gradients are for atoms at rest. Vzz is the tensor's principal value of largest size. A coupling is the size of eQVzz/h, for the isotope's tabulated quadrupole moment Q (Stone, IAEA, INDC(NDS)-0833, 2021). A site's number counts its element's sites in the structure's order.", "The gradients are those of the magnetic state, whose order, uneven filling of the orbitals or slight distortion can give a site a gradient or an asymmetry that the structure's symmetry forbids. Where it makes a site's atoms differ, the largest is given. An NQR line leaves out the hyperfine field of that order, which would split it.", "The remaining notes are on the crystal's structure and ground state.", "In our tests on five chlorides and bromides, the gap in r²SCAN with a U was up to 1.5 eV too narrow.", "r²SCAN+U+rVV10 can choose the wrong magnetic order, or give one to a crystal that really has none."], "caution": "The crystal's structure or ground state is in some doubt; see the notes after the results.", "values": {"sites": {"Mg": {"Vzz_1e21_V_per_m2": 0.27, "asymmetry": 0.13, "isotope": "25Mg", "quadrupole_coupling_size_MHz": 1.29, "highest_NQR_line_MHz": 0.385}, "Co": {"Vzz_1e21_V_per_m2": 8.65, "asymmetry": 0.0, "isotope": "59Co", "quadrupole_coupling_size_MHz": 87.9, "highest_NQR_line_MHz": 18.8}, "Cl1": {"Vzz_1e21_V_per_m2": -1.94, "asymmetry": 0.0, "Vzz_axis": "along c", "isotope": "35Cl", "quadrupole_coupling_size_MHz": 3.83, "highest_NQR_line_MHz": 1.91}, "Cl2": {"Vzz_1e21_V_per_m2": 3.41, "asymmetry": 0.62, "Vzz_axis": "at 16° to its shortest bond (to Co)", "isotope": "35Cl", "quadrupole_coupling_size_MHz": 6.73, "highest_NQR_line_MHz": 3.58}}}, "structure": {"cell": {"a": 7.209, "c": 17.446}, "sites": [["Mg", "9d", 0.5, 0, 0.5], ["Co", "3b", 0, 0, 0.5], ["Cl", "6c", 0, 0, 0.2452], ["Cl", "18h", 0.1647, 0.8353, 0.5777]], "relaxed_in": "r²SCAN+U+rVV10 (U = 2.3 eV on Co)", "starting_structure": "a calculated one from the Alexandria database"}, "ground_state": {"method": "r²SCAN+U+rVV10", "program": "dft", "energy_above_hull_meV_per_atom": 2, "magnetic_order": "antiferromagnetic"}, "notes_on_the_results": {"notes": ["By Löwdin's projections, Cl1's p orbital along the axis of Vzz holds 1.93 electrons, and the two across it 1.90 each on average; Cl2's p orbital along the axis of Vzz holds 1.86 electrons, and the two across it 1.91 each on average. These counts move charge from anions to cations, so they compare only between sites with like neighbours, and to about 0.03 electron. In our tests an imbalance of under 0.2 electron followed the gradient poorly.", "The remaining notes are on the crystal's structure and ground state.", "The crystal's relaxation began in space group C2/m with 12 atoms in the primitive cell, and ended within 0.03 Å of the higher symmetry of space group R-3m.", "The spins lie 7.2 Å or more apart and hardly couple, so they would be paramagnetic at all but the lowest temperatures.", "The electrons with a U may settle in several states, and this is the lowest that a search found in this cell."]}, "run_times": {"this_property": ["r²SCAN+U+rVV10 single point with electric field gradients (24 atoms, 72 k-points, spin-polarised): 54 s on 16 vCPUs (Intel Xeon).", "r²SCAN+U+rVV10 single point (24 atoms, 72 k-points, spin-polarised): 53 s on 16 vCPUs (Intel Xeon).", "Together these used 29 vCPU-minutes."]}}